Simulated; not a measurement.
{"formula": "Pt2InSn2", "space_group": "P6_3/mmc", "property": "relaxed structure and formation energy", "method": {"name": "r²SCAN", "program": "our DFT code", "known_error": "On alloys and other crystals with few anions or none in our tests, it missed measured formation enthalpies by 0.05 eV per atom and volumes by 1.5% on average. Its competing phases and elements may have used any of our builds. Put on one zero, their energies agreed within 0.13 meV per atom in nine of ten, but about one magnetic run in fifty ended in another state."}, "notes": ["A learned potential took the relaxation's first steps, and DFT finished it. No distortion of lower symmetry was looked for, except any that an order of spins or orbitals brings, so the crystal may be unstable against one.", "The values with spin–orbit coupling rest on a further run, with no atom moved. All the others leave it out. In our tests on six compounds, our DFT code and VASP differed by 0.01 eV per atom on average in the coupling's effect on the formation energy.", "The hull is built from a list of measured and predicted phases of these elements, in the same method. Most of those were relaxed by a learned potential and then loosely by DFT, which in a few left the potential's cell as it was.", "In our tests the cohesive energies of 22 transition metals missed by 0.4 eV per atom on average, and a compound carries its elements' errors in proportion.", "The states at the Fermi level are averaged over about 0.1 eV.", "The formation energy is relative to fcc Pt, tetragonal In and grey Sn.", "Our list of phases has no other structure of this formula, so none was compared.", "r²SCAN puts grey tin, the reference for Sn, about 0.1 eV per atom too far below white tin, the metal (against the real difference in Mehl et al., arXiv:2010.07168). So a metal's formation energy can be about 0.1 eV too high for each Sn atom, as our fit to measured intermetallics also finds, with a wide scatter. That changes its energy above the hull only where elemental Sn is a competing phase."], "structure": {"cell": {"a": 4.343, "c": 13.154}, "sites": [["Pt", "4f", "1/3", "2/3", 0.1432], ["In", "2b", 0, 0, 0.25], ["Sn", "4f", "1/3", "2/3", 0.5712]], "relaxed_in": "r²SCAN", "before_relaxation": {"source": "a calculated one, made by putting other elements into a structure from the Materials Project or the Crystallography Open Database and relaxing it with the learned potential PET-OMat", "space_group": "P6_3/mmc", "cell": {"a": 4.413, "c": 13.097}, "sites": [["Pt", "4f", "1/3", "2/3", 0.1423], ["In", "2b", 0, 0, 0.25], ["Sn", "4f", "1/3", "2/3", 0.5732]]}}, "values": {"formation_energy_eV_per_atom": -0.55, "energy_above_hull_meV_per_atom": 28, "cohesive_energy_eV_per_atom": 4.61, "band_gap_eV": 0.0, "states_at_fermi_level_per_eV_per_atom": 0.34, "unenhanced_sommerfeld_coefficient_mJ_per_K2_per_mol_of_atoms": 0.8, "density_g_per_cm3": 11.47, "volume_Å3_per_atom": 21.49, "magnetic_order": "none", "formation_energy_with_spin_orbit_eV_per_atom": -0.525, "band_gap_with_spin_orbit_eV": 0.0, "states_at_fermi_level_with_spin_orbit_per_eV_per_atom": 0.34, "dimensions_of_bonding": 3, "is_polar": false, "nearest_neighbours_Å": {"Pt–Sn": 2.68, "Pt–In": 2.87}, "neighbours": {"Pt": "4 Sn (3 at 2.68 and 1 at 2.82 Å), 1 Pt at 2.81 Å and 3 In at 2.87 Å", "In": "6 Pt at 2.87 Å and 6 Sn at 3.44 Å", "Sn": "4 Pt (3 at 2.68 and 1 at 2.82 Å), 3 Sn at 3.13 Å and 3 In at 3.44 Å"}, "lowest_mixture_of_other_formulas": [{"formula": "PtInSn", "space_group": "F-43m", "share_of_atoms": 0.6, "formation_energy_eV_per_atom": -0.558, "structure_is_from": "OQMD"}, {"formula": "PtSn", "space_group": "P6_3/mmc", "share_of_atoms": 0.4, "formation_energy_eV_per_atom": -0.607, "structure_is_from": "the Materials Project"}], "energy_above_that_mixture_meV_per_atom": 28}, "notes_on_the_results": {"notes": ["No lower state came from starting with parallel spins."]}, "run_times": {"relaxation_and_ground_state": ["The learned potential PET-MAD, first guess at the structure, which DFT may not use (10 atoms): 13 s on 4 vCPUs (AMD EPYC).", "Our DFT code, r²SCAN single point, 5 runs (10 atoms): from 8 s (192 k-points, light settings) to 17 s (576 k-points) on 4 vCPUs (AMD EPYC), summing to 61 s.", "Our DFT code, r²SCAN relaxation, 2 runs (10 atoms): 8 s (243 k-points, 5 steps) and 10 s (576 k-points, 4 steps) on 16 vCPUs (AMD EPYC).", "Our DFT code, r²SCAN single point with band energies (10 atoms, 243 k-points, bands at 101 k-points): 10 s on 16 vCPUs (AMD EPYC).", "Our DFT code, r²SCAN single point with density of states (10 atoms, 147 k-points, 1,176-point k-mesh for the density of states): 21 s on 4 vCPUs (AMD EPYC).", "Our DFT code, r²SCAN+SOC single point with density of states (10 atoms, 147 k-points, 1,176-point k-mesh for the density of states): 22 s on 16 vCPUs (AMD EPYC).", "Together these used 20 vCPU-minutes."]}}